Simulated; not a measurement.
{"formula": "CuAs2O4", "space_group": "P4_2/mbc", "property": "the optical frequencies, with the atoms that move in each", "method": {"name": "lattice dynamics at Γ, starting from the crystal as relaxed in PBEsol", "program": "our DFT code", "run_in": "PBEsol", "as_run": ["Our DFT code calculated the vibrations at Γ by perturbation theory in PBEsol, for the relaxed crystal, in its magnetic order and averaged over that order's domains."], "in_general": "The harmonic frequencies at the zone centre of the primitive cell are calculated in the ground state's own method and magnetic order, for a metal or an insulator. They leave out the longitudinal shift, anharmonicity and the rest of the zone, so they can't show that a crystal is stable. Against 15 or more crystals' measurements, r²SCAN's and HSE06's highest frequency was typically 2 or 3% off, more if soft. Our DFT code gives the force constants, or VASP the forces on displaced atoms, from which our own scripts take them. The scripts impose the crystal's symmetry and the acoustic sum rule, and find the modes."}, "notes": ["Our DFT code calculated the vibrations at Γ by perturbation theory in PBEsol, for the relaxed crystal, in its magnetic order and averaged over that order's domains."], "caution": "Some of these results are doubtful; see the notes after them.", "values": {"lowest_optical_vibration_at_Γ_in_cm⁻¹": 17, "highest_vibration_at_Γ_without_the_longitudinal_shift_in_cm⁻¹": 750}, "structure": {"cell": {"a": 8.69, "c": 5.563}, "sites": [["Cu", "4d", 0, 0.5, 0.25], ["As", "8h", 0.1578, 0.2044, 0], ["O", "8g", 0.2049, 0.7049, 0.25], ["O", "8h", 0.1224, 0.4069, 0]], "relaxed_in": "PBEsol", "starting_structure": "a measured one from the Crystallography Open Database"}, "notes_on_the_results": {"notes": ["Optical vibrations at Γ in cm⁻¹, each with the element that has the largest share of its kinetic energy: 17 (71% O), 22 (71% As), 31 (×2, 58% As), 55 (72% As), 56 (62% As), 56 (×2, 47% As), 64 (63% O), 70 (×2, 47% As), 97 (×2, 81% Cu), 101 (68% As), 106 (×2, 80% O), 121 (×2, 54% O), 122 (70% As), 124 (73% As), 124 (72% As), 151 (49% O), 159 (52% O), 163 (×2, 62% As), 174 (×2, 58% Cu), 176 (55% As), 192 (64% As), 198 (52% O), 208 (51% O), 230 (69% As), 233 (×2, 39% O), 243 (77% As), 251 (×2, 60% O), 257 (×2, 52% As), 279 (65% O), 299 (58% O), 356 (×2, 83% O), 358 (58% O), 380 (64% O), 388 (×2, 98% O), 397 (×2, 43% O), 408 (46% O), 416 (69% O), 422 (51% O), 432 (×2, 73% O), 444 (78% O), 472 (86% O), 473 (×2, 86% O), 474 (80% O), 474 (85% O), 482 (×2, 77% O), 508 (76% O), 509 (81% O), 509 (75% O), 528 (99% O), 541 (100% O), 544 (×2, 92% O), 567 (×2, 89% O), 601 (89% O), 617 (91% O), 666 (×2, 89% O), 718 (91% O), 721 (×2, 90% O), 725 (90% O), 737 (89% O), 750 (90% O). In a polar crystal these are the transverse frequencies.", "The lowest frequency is too near zero to tell whether the crystal would distort, since for such a vibration a real one under 20 cm⁻¹ can't be told from an imaginary one.", "Each element's frequency in cm⁻¹, if one of its atoms moved in every primitive cell, all in step, with the other atoms held, as a root mean square over sites and directions: Cu 243, As 270 and O 454. The root mean square of all the frequencies at Γ, with the three acoustic ones as zero, is 383 cm⁻¹."], "on_the_method": {"caveats": ["The lowest frequency is too near zero to tell whether the crystal would distort, since for such a vibration a real one under 20 cm⁻¹ can't be told from an imaginary one."]}}, "run_times": {"this_calculation": ["Our DFT code, PBEsol DFPT Γ-point phonons with their ground state (56 atoms, 36 k-points, spin-polarised): 3.7 h on 16 vCPUs (AMD EPYC)."]}}